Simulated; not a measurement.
{"formula": "SrNiO3", "space_group": "P6_3mc", "property": "core-level binding energy in X-ray photoemission", "of": {"line": "Ni 2p3/2"}, "method": {"name": "r²SCAN+U (U = 2.4 eV on Ni) without the valence electrons' spin–orbit coupling, with a core electron taken out of one atom in a supercell of 60 atoms, and the valence electrons relaxed (ΔSCF)", "program": "dft", "known_error": "We have set no line with a U against a measurement. Without one, r²SCAN's own energies in crystals with a gap were usually too high, by up to 1.3 eV for a 1s line and 3.8 for others."}, "notes": ["The hole leaves the supercell charged. The DFT code adds 0.42 eV for its periodic images, with the electrons' permittivity of 4.5 to 8.0 that it gives in r²SCAN.", "Counted from the valence band's top, an energy tells as much of that top as of the atom's charge, and a spectrum that is counted from the Fermi level would lie higher.", "The energies are the calculation's own, with no measured line to set their scale. In the supercell, the DFT code's search for a lower state of the electrons was off. Satellites, vibrations and surfaces are left out.", "The remaining notes are on the crystal's structure and ground state.", "In a compound of low-spin Fe, Co or Ni without moments, the gap in r²SCAN+U can be too wide as well as too narrow."], "caution": "The crystal's structure or ground state is in some doubt; see the notes after the results.", "values": {"binding_energy_from_the_valence_band_top_eV": 857.75, "counted_from": "the valence band's top"}, "structure": {"cell": {"a": 5.386, "c": 4.765}, "sites": [["Sr", "2b", "1/3", "2/3", 0], ["Ni", "2a", 0, 0, 0.1888], ["O", "6c", 0.1532, 0.8468, 0.4371]], "relaxed_in": "r²SCAN+U (U = 2.4 eV on Ni)", "starting_structure": "a calculated one from the Alexandria database"}, "ground_state": {"method": "r²SCAN+U", "program": "dft", "energy_above_hull_meV_per_atom": 16, "magnetic_order": "none"}, "notes_on_the_results": {"notes": ["The same calculation in plain r²SCAN gives 858.04 eV.", "The remaining notes are on the crystal's structure and ground state.", "The crystal lies 16 meV per atom above another structure of this formula, one from our own calculations in space group Pnma."]}, "run_times": {"this_property": ["r²SCAN+U single point (10 atoms, 162 k-points): 7 s on 4 vCPUs (AMD EPYC).", "r²SCAN DFPT permittivity and Born charges with their ground state (10 atoms, 6×6×6 k-mesh, further k-points of its own for the field's response): 13 s on 16 vCPUs (AMD EPYC).", "pydefect, image-charge correction: 1 s on 4 vCPUs (Intel Xeon).", "r²SCAN+U ΔSCF core-level binding energy from a ground state and a spin-polarised core-hole run (60 atoms, 3×3×3 k-mesh): 3.0 min on 16 vCPUs (AMD EPYC).", "r²SCAN single point (10 atoms, 162 k-points): 8 s on 4 vCPUs (AMD EPYC).", "r²SCAN ΔSCF core-level binding energy from a ground state and a spin-polarised core-hole run (60 atoms, 3×3×3 k-mesh): 2.8 min on 16 vCPUs (AMD EPYC).", "Together these used 98 vCPU-minutes."]}}